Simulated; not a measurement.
{"formula": "YScO3", "space_group": "P6_3/mmc", "property": "infrared spectrum", "method": {"name": "r²SCAN, from the harmonic vibrations at Γ and the Born charges", "program": "dft", "known_error": "In our tests of r²SCAN on 200 measured infrared and Raman lines of 41 crystals, half of the frequencies were within 1.6% and nine in ten within 7%, soft ones worst, but no intensity was compared with a measurement."}, "notes": ["By symmetry, the optical modes are A1g + E1g + 3E2g, seen in Raman spectra alone; 3A2u + 3E1u, seen in infrared spectra alone; and 3B1g + 2B2u + 2E2u, seen in neither.", "Only a few kinds of bond are examined in naming a mode's motion, so it may also stretch others.", "The lines are at their harmonic, transverse frequencies. Stability away from Γ wasn't calculated. Intensities are areas, averaged over directions and for a mole of the formula as it's written. A relative one has the largest as 100, and is null where symmetry forbids the line. Brackets give the direction of the field that is absorbed. Only the main shares of the kinetic energy are given.", "The remaining notes are on the crystal's structure and ground state.", "The gap in r²SCAN is typically 20 to 30% too narrow, by our tests."], "caution": "The crystal's structure or ground state is in some doubt; see the notes after the results.", "values": {"infrared_active_lines": 6, "strongest_line_cm-1": 313, "its_intensity_km_per_mol": 2041, "total_intensity_km_per_mol": 4888, "highest_polar_longitudinal_frequency_cm-1": 696, "lines": [{"frequency_cm-1": 92, "symmetry": "E2u", "relative_intensity": null, "raman_active": false, "kinetic_energy": "Y 85%, O 15%"}, {"frequency_cm-1": 117, "symmetry": "E2g", "relative_intensity": null, "raman_active": true, "kinetic_energy": "Sc 78%, O 22%"}, {"frequency_cm-1": 121, "symmetry": "A2u (∥ c)", "relative_intensity": 22, "raman_active": false, "kinetic_energy": "O 59%, Y 37%"}, {"frequency_cm-1": 139, "symmetry": "E1u (⊥ c)", "relative_intensity": 0, "raman_active": false, "kinetic_energy": "Sc 52%, Y 35%"}, {"frequency_cm-1": 159, "symmetry": "B1g", "relative_intensity": null, "raman_active": false, "kinetic_energy": "O 52%, Sc 48%"}, {"frequency_cm-1": 168, "symmetry": "B2u", "relative_intensity": null, "raman_active": false, "kinetic_energy": "Y 92%"}, {"frequency_cm-1": 313, "symmetry": "E1u (⊥ c)", "relative_intensity": 100, "raman_active": false, "kinetic_energy": "O 80%, Y 16%"}, {"frequency_cm-1": 319, "symmetry": "E2u", "relative_intensity": null, "raman_active": false, "kinetic_energy": "O 85%, Y 15%"}, {"frequency_cm-1": 389, "symmetry": "A2u (∥ c)", "relative_intensity": 51, "raman_active": false, "kinetic_energy": "Sc 69%, O 26%", "motion": "stretches Sc–O"}, {"frequency_cm-1": 400, "symmetry": "E2g", "relative_intensity": null, "raman_active": true, "kinetic_energy": "O 97%"}, {"frequency_cm-1": 408, "symmetry": "E1g", "relative_intensity": null, "raman_active": true, "kinetic_energy": "O 100%"}, {"frequency_cm-1": 422, "symmetry": "B1g", "relative_intensity": null, "raman_active": false, "kinetic_energy": "O 74%, Sc 26%"}, {"frequency_cm-1": 458, "symmetry": "A2u (∥ c)", "relative_intensity": 16, "raman_active": false, "kinetic_energy": "O 89%"}, {"frequency_cm-1": 499, "symmetry": "E1u (⊥ c)", "relative_intensity": 50, "raman_active": false, "kinetic_energy": "O 81%, Sc 19%", "motion": "stretches Sc–O"}, {"frequency_cm-1": 501, "symmetry": "E2g", "relative_intensity": null, "raman_active": true, "kinetic_energy": "O 82%, Sc 18%", "motion": "stretches Sc–O"}, {"frequency_cm-1": 635, "symmetry": "A1g", "relative_intensity": null, "raman_active": true, "kinetic_energy": "O 100%", "motion": "stretches Sc–O"}, {"frequency_cm-1": 641, "symmetry": "B2u", "relative_intensity": null, "raman_active": false, "kinetic_energy": "O 92%", "motion": "stretches Sc–O"}, {"frequency_cm-1": 694, "symmetry": "B1g", "relative_intensity": null, "raman_active": false, "kinetic_energy": "O 74%, Sc 26%", "motion": "stretches Sc–O"}]}, "structure": {"cell": {"a": 3.566, "c": 12.27}, "sites": [["Y", "2a", 0, 0, 0], ["Sc", "2c", "1/3", "2/3", 0.25], ["O", "2b", 0, 0, 0.25], ["O", "4f", "1/3", "2/3", 0.0825]], "relaxed_in": "r²SCAN", "starting_structure": "a calculated one from the Materials Project"}, "ground_state": {"method": "r²SCAN", "program": "dft", "energy_above_hull_meV_per_atom": 37, "magnetic_order": "none"}, "notes_on_the_results": {"notes": ["The Born charges, as means over directions and each element's atoms, are 3.86 for Y, 3.65 for Sc and −2.50 for O. A line's dipole needn't follow from the mean Born charges, since their principal values run from −3.04 to −1.68 for O.", "The remaining notes are on the crystal's structure and ground state.", "Another structure of this formula, one from the Materials Project in space group Pnma, lies 21 meV per atom below the crystal."]}, "run_times": {"this_property": ["r²SCAN DFPT Γ-point phonons, permittivity and Born charges with their ground state (10 atoms, 98 k-points, further k-points of its own for the field's response): 20 s on 16 vCPUs (AMD EPYC)."]}}